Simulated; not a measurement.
{"series": "Capture at the levels of Cr_B in cubic BN", "what_changes": "the charge", "about": "These values are gathered from the members' own records, and the series may have further members that aren't given here. A pair of members is compared in the methods that have both. The methods disagree on it if two put it in opposite orders, each by more than any stated margin, and it's otherwise too close to tell if one is within that margin. Signs are counted likewise. A percentage is null where the mean size is within the margin. Agreement between methods doesn't show that they're right.", "quantities": [{"quantity": "the level above the valence band, in eV", "methods_and_checks": ["DFT, in supercells of 120 to 224 sites, with the screened hybrid HSE06, r²SCAN with 1/ε∞ of exact exchange (DD-r²SCAN), the middle-range hybrid HISS and plain r²SCAN. Each has its own band edges and its own curves, along the line between the two charges' minima. A small v is a vacancy. HSE06's levels passed their lab check, missing 55 measured ones, mostly in Si, Ge and GaN, by 0.13 eV on average (10% of the gap), while HISS's and r²SCAN's failed it. HSE06's differences within a host missed by 0.14 eV, nearly their own mean size, its only three in oxides were about 0.4 eV too shallow, and no gate oxide or silicon nitride was checked."], "members": [{"member": "(+1/0)", "note": "Its own record has further notes.", "HSE06": 2.78, "DD-r²SCAN": 3.07, "HISS": 2.94, "r²SCAN": 2.52}, {"member": "(0/-1)", "HSE06": 4.29, "DD-r²SCAN": 4.71, "HISS": 4.64, "r²SCAN": 3.9}, {"member": "(-1/-2)", "note": "Its own record has further notes.", "HSE06": 5.68, "DD-r²SCAN": 6.18, "HISS": 6.36, "r²SCAN": 4.99}], "agreement": {"margin": 0.03, "all methods": {"on_each_member's_sign": {"agree": 3, "disagree": 0}, "on_each_pair's_order": {"agree": 3, "disagree": 0}}, "DD-r²SCAN against HSE06": {"on_each_member's_sign": {"agree": 3, "disagree": 0}, "on_each_pair's_order": {"agree": 3, "disagree": 0}, "mean_difference": 0.403, "mean_absolute_difference_as_percent_of_the_mean_size": 9.5, "mean_absolute_difference_in_changes_between_members_as_percent_of_their_mean_size": 7.2}, "HISS against HSE06": {"on_each_member's_sign": {"agree": 3, "disagree": 0}, "on_each_pair's_order": {"agree": 3, "disagree": 0}, "mean_difference": 0.397, "mean_absolute_difference_as_percent_of_the_mean_size": 9.3, "mean_absolute_difference_in_changes_between_members_as_percent_of_their_mean_size": 17.9}, "r²SCAN against HSE06": {"on_each_member's_sign": {"agree": 3, "disagree": 0}, "on_each_pair's_order": {"agree": 3, "disagree": 0}, "mean_difference": -0.447, "mean_absolute_difference_as_percent_of_the_mean_size": 10.5, "mean_absolute_difference_in_changes_between_members_as_percent_of_their_mean_size": 14.8}}}, {"quantity": "the mean of the two charges' relaxation energies, in eV", "methods_and_checks": ["DFT, in supercells of 120 to 224 sites, with the screened hybrid HSE06, r²SCAN with 1/ε∞ of exact exchange (DD-r²SCAN), the middle-range hybrid HISS and plain r²SCAN. Each has its own band edges and its own curves, along the line between the two charges' minima. A small v is a vacancy. These missed their lab check: 20 in HSE06, mostly in GaN, were too large by 0.17 eV on average (53% of their mean), as an offset and not a factor, though changes within a host were good to 28%."], "members": [{"member": "(+1/0)", "note": "Its own record has further notes.", "HSE06": 0.65, "DD-r²SCAN": 0.7, "HISS": 0.71, "r²SCAN": 0.6}, {"member": "(0/-1)", "HSE06": 0.55, "DD-r²SCAN": 0.6, "HISS": 0.61, "r²SCAN": 0.51}, {"member": "(-1/-2)", "note": "Its own record has further notes.", "HSE06": 0.42, "DD-r²SCAN": 0.44, "HISS": 0.47, "r²SCAN": 0.38}], "agreement": {"margin": 0.03, "all methods": {"on_each_member's_sign": {"agree": 3, "disagree": 0}, "on_each_pair's_order": {"agree": 3, "disagree": 0}}, "DD-r²SCAN against HSE06": {"on_each_member's_sign": {"agree": 3, "disagree": 0}, "on_each_pair's_order": {"agree": 3, "disagree": 0}, "mean_difference": 0.04, "mean_absolute_difference_as_percent_of_the_mean_size": 7.4, "mean_absolute_difference_in_changes_between_members_as_percent_of_their_mean_size": 13.0}, "HISS against HSE06": {"on_each_member's_sign": {"agree": 3, "disagree": 0}, "on_each_pair's_order": {"agree": 3, "disagree": 0}, "mean_difference": 0.0567, "mean_absolute_difference_as_percent_of_the_mean_size": 10.5, "mean_absolute_difference_in_changes_between_members_as_percent_of_their_mean_size": 4.3}, "r²SCAN against HSE06": {"on_each_member's_sign": {"agree": 3, "disagree": 0}, "on_each_pair's_order": {"agree": 3, "disagree": 0}, "mean_difference": -0.0433, "mean_absolute_difference_as_percent_of_the_mean_size": 8.0, "mean_absolute_difference_in_changes_between_members_as_percent_of_their_mean_size": 4.3}}}, {"quantity": "the classical barrier to capturing an electron, in eV, where the level is in the gap and the curves give one under 2.5", "methods_and_checks": ["DFT, in supercells of 120 to 224 sites, with the screened hybrid HSE06, r²SCAN with 1/ε∞ of exact exchange (DD-r²SCAN), the middle-range hybrid HISS and plain r²SCAN. Each has its own band edges and its own curves, along the line between the two charges' minima. A small v is a vacancy. These missed their lab check: half of 16 in HSE06 were 0.12 to 2.3 eV where the measured activation energy is under 0.09, so a high one doesn't show that the real capture is slow."], "members": [{"member": "(+1/0)", "note": "Its own record has further notes. HSE06's and r²SCAN's rest on an extended curve."}, {"member": "(0/-1)", "note": "DD-r²SCAN's and r²SCAN's rest on an extended curve."}, {"member": "(-1/-2)", "note": "Its own record has further notes.", "HSE06": 0.06, "DD-r²SCAN": 0.0, "HISS": 0.02, "r²SCAN": 0.09}]}]}